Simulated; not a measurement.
{"material": "amorphous Sn₆₅In₂₆Al₉ oxide", "nominal_atomic_percent": {"Al": 3.19, "In": 9.2, "O": 64.6, "Sn": 23.01}, "how_its_cells_were_made": "The learned potential PET-MAD-S 1.6 cooled 6 melts of about 99 atoms (starting temperature 3400 to 3800 K) at 74 to 250 K/ps, with its pressure corrected to DFT's, to 45% of their starting temperature, and then to 300 K in a few ps. VASP, in r²SCAN+rVV10 without spin, then relaxed each glass's atoms and volume at 0 K. Springs kept the hot anions from pairing. So fast a quench leaves more disorder than a real glass has, and the composition may really crystallise or unmix.", "cell": "Number 3 of 6. One cell's values scatter about the glass's.", "atoms_in_the_cell": {"Al": 3, "In": 9, "O": 64, "Sn": 23}, "structure": {"method": "A learned potential's quench, last relaxed in r²SCAN+rVV10 by our DFT code.", "cubic_cell_side_angstrom": 10.75, "positions_angstrom": {"Al": [[6.45, 1.03, 3.65], [5.59, 1.19, 6.64], [3.73, 5.96, 9.66]], "In": [[0.99, 7.15, 3.44], [0.72, 3.69, 4.8], [9.24, 8.22, 8.47], [0.95, 7.65, 10.25], [9.0, 8.36, 1.75], [7.95, 1.12, 8.67], [10.72, 0.54, 6.62], [9.5, 0.71, 3.11], [2.5, 9.26, 7.06]], "O": [[5.61, 4.33, 2.41], [9.75, 6.12, 7.37], [7.24, 4.88, 5.0], [2.6, 2.6, 4.95], [1.56, 10.47, 5.63], [4.41, 1.21, 10.68], [2.52, 0.66, 2.85], [8.43, 4.47, 10.44], [7.41, 1.28, 6.24], [2.59, 8.27, 2.59], [6.15, 10.03, 7.08], [8.39, 8.1, 6.49], [6.06, 3.86, 10.25], [5.12, 6.31, 0.12], [0.1, 3.57, 8.57], [7.34, 7.84, 9.35], [0.71, 4.01, 0.78], [10.65, 6.88, 1.64], [2.81, 7.05, 0.11], [5.94, 1.44, 1.97], [5.12, 1.22, 4.74], [3.44, 4.32, 10.54], [1.72, 9.69, 0.11], [8.86, 4.41, 2.48], [3.33, 3.18, 2.23], [0.15, 0.62, 1.48], [5.07, 9.06, 0.0], [10.11, 6.24, 9.91], [8.19, 7.16, 3.68], [1.7, 4.59, 6.42], [9.54, 10.52, 4.96], [4.8, 6.79, 3.02], [1.89, 5.24, 3.45], [8.02, 10.22, 1.81], [2.83, 2.81, 8.36], [9.12, 10.33, 7.7], [3.76, 9.82, 8.62], [7.15, 5.45, 8.3], [6.81, 10.03, 4.25], [0.17, 7.05, 5.3], [9.47, 1.47, 9.94], [4.63, 7.34, 8.45], [2.77, 7.29, 6.37], [0.76, 8.16, 8.07], [3.78, 1.03, 6.87], [1.77, 1.82, 10.54], [3.81, 9.49, 5.11], [5.92, 1.69, 8.43], [9.96, 9.04, 10.36], [9.67, 4.64, 5.13], [8.14, 3.23, 7.63], [4.39, 4.93, 7.98], [0.19, 2.43, 3.24], [1.99, 5.78, 8.89], [5.93, 7.42, 5.6], [10.19, 2.34, 5.93], [4.16, 5.02, 5.26], [5.42, 3.08, 6.44], [1.26, 0.26, 8.4], [7.92, 2.0, 3.77], [10.67, 9.11, 2.94], [7.72, 6.63, 1.25], [6.94, 10.43, 9.82], [5.12, 9.36, 2.36]], "Sn": [[1.5, 2.32, 1.79], [1.08, 6.36, 7.07], [8.9, 6.46, 5.45], [6.11, 3.69, 8.24], [6.95, 6.01, 10.24], [4.81, 3.01, 0.8], [6.15, 10.53, 0.88], [1.66, 3.83, 9.68], [9.25, 4.64, 8.62], [3.44, 3.49, 6.55], [4.59, 6.47, 6.64], [3.84, 4.91, 3.31], [0.15, 0.19, 10.16], [3.18, 0.66, 4.83], [9.83, 5.17, 0.96], [5.71, 9.05, 8.83], [8.34, 3.06, 5.49], [4.21, 7.8, 1.3], [7.91, 9.99, 5.97], [7.26, 5.43, 3.0], [5.32, 8.64, 4.2], [1.53, 9.88, 2.08], [3.23, 0.96, 9.01]]}}, "density": {"method": "The volume that VASP's r²SCAN+rVV10 gave after the learned potential's quench.", "known_error": "It was 4% from the measured density (root mean square) in 45 oxide glasses and dense films.", "g_per_cm3": 6.51}, "thermal_conductivity": {"method": "Calculated by the harmonic theory of Allen and Feldman, in r²SCAN+rVV10 without spin, by our plane-wave PAW DFT code. That relaxed the cell's atoms again at its volume, to 0.003 eV/Å, and found its force constants by perturbation theory, at 500 eV and Γ. They were interpolated to 4×4×4 wavevectors, with the long-ranged forces of the Born charges. A mode's diffusivity sums its couplings to the others by the heat flux, and we gave that sum's delta function a Gaussian's standard deviation of 1.1 meV, which is four spacings of the lower half of the modes. The modes have Bose–Einstein statistics, and the structure is frozen at every temperature. Anharmonicity, the long free paths of sound waves, any electrons' heat and a film's interfaces are left out.", "known_error": "It usually reads low, and it failed its check on films. For about 55 bulk oxide glasses at room temperature, it gave a median 0.8 of the measured value, and 0.65 to 1.1 for eight in ten. About a quarter of those were measured as diffusivities, which we multiplied by our own heat capacities. For 19 oxide and nitride films the median was 0.8 too, but that range was 0.5 to 1.6, and it predicted the changes between one laboratory's films no better than assuming none. In–Zn and In–Ga–Zn oxides read 0.45 to 0.75, and no oxide of Hf or Zr could be checked. Other temperatures are nearly unchecked, and the cold values can be much lower still, as Si₃N₄'s was at 100 K.", "at_300_k_w_per_m_k": 0.792, "along_x_y_and_z_at_300_k_w_per_m_k": [0.766, 0.771, 0.839], "by_temperature_w_per_m_k": {"100 K": 0.422, "150 K": 0.565, "200 K": 0.668, "250 K": 0.74, "300 K": 0.792, "400 K": 0.855, "500 K": 0.89, "600 K": 0.911}}, "dielectric_response": {"method": "Perturbation theory in r²SCAN+rVV10 by our DFT code, on a shifted 2×2×2 mesh, with the ions' part from the harmonic modes at Γ. One soft mode can dominate that part in a cell.", "known_error": "These weren't themselves checked against measurements. In 356 oxide cells both constants were a median 2% above those of a method in VASP, whose static constant erred by about 25% against measured oxides. That one was 1.6 to 1.8 times too high for five of nine films with much La or Zr, and only 0.4 to 0.6 of the four highest measured constants, those of Nb₂O₅, SrTa₂O₆, LaLuO₃ and a bismuth borate.", "electronic_dielectric_constant": 4.31, "static_dielectric_constant": 16.3, "mean_born_charges_e": {"Al": 3.03, "In": 3.36, "O": -2.08, "Sn": 4.08}}, "notes_on_the_results": {"remarks": ["1 of the 6 melts showed Bragg peaks at first, and ended amorphous only when cooled again, faster."]}, "run_times": ["r²SCAN+rVV10 relaxation, perturbation theory with a field and Allen–Feldman sums in our DFT code (99 atoms): 642 s on 16 vCPUs (AMD EPYC)."]}